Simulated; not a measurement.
{"formula": "La2MgTiO6", "space_group": "P2_1/c", "property": "the electronic and static permittivities, Born charges and optical vibrations at Γ", "method": {"name": "the dielectric response, starting from the crystal as relaxed in r²SCANh", "program": "our DFT code", "run_in": "r²SCANh", "by_quantity": ["birefringence: r²SCANh, of the electrons alone, at long wavelengths; in size", "refractive index: r²SCANh, of the electrons alone, at long wavelengths"], "in_general": "Perturbation theory gives the electronic permittivity and, except in most magnets, the Born charges. Where it can't take the ground state's functional, another stands in. Harmonic vibrations give the ions' part. Against measurements, r²SCAN's electronic permittivity was typically 5% off (HSE06's 2%), at worst 31% high or 66% low, and the top frequency 3%. Across 120 crystals, r²SCAN's static permittivity was typically 4% off below 20, and 21% above. Our DFT code gives the electrons' response and force constants. A repeat uses VASP. Our own scripts take slopes where runs give only forces or Berry phases, impose symmetry and sum rules, find the modes, and apply Gonze and Lee's formulas.", "caveats": ["Our DFT code calculated the response to a field and the vibrations at Γ by perturbation theory in r²SCANh, for the relaxed crystal. The force constants come from a coarser k-mesh than usual, and are corrected by the change that r²SCAN shows between the two. The field's k-mesh was a little too coarse. So the response is corrected by two thirds of the change that r²SCAN shows from that mesh to a converged one, since HSE06's electronic permittivity changed by about that share in our tests."]}, "structure": {"cell": {"a": 5.547, "b": 5.575, "c": 9.604, "beta": 125.2}, "sites": [["La", "4e", 0.2562, 0.032, 0.7495], ["Mg", "2a", 0, 0, 0], ["Ti", "2d", 0.5, 0, 0.5], ["O", "4e", 0.1804, 0.017, 0.2573], ["O", "4e", 0.2636, 0.7087, 0.04], ["O", "4e", 0.3336, 0.2217, 0.0417]], "relaxed_in": "r²SCANh", "starting_structure": "a measured one from the Crystallography Open Database"}, "values": {"electronic_permittivity": 4.56, "static_permittivity": 30.5, "refractive_index": 2.135, "birefringence": 0.032, "lowest_optical_vibration_at_Γ_in_cm⁻¹": 87, "highest_vibration_at_Γ_without_the_longitudinal_shift_in_cm⁻¹": 725, "highest_vibration_at_Γ_with_the_longitudinal_shift_in_cm⁻¹": 725}, "notes_on_the_results": {"notes": ["Our DFT code calculated the response to a field and the vibrations at Γ by perturbation theory in r²SCANh, for the relaxed crystal. The force constants come from a coarser k-mesh than usual, and are corrected by the change that r²SCAN shows between the two. The field's k-mesh was a little too coarse. So the response is corrected by two thirds of the change that r²SCAN shows from that mesh to a converged one, since HSE06's electronic permittivity changed by about that share in our tests. Uncorrected, its mean is 4.51.", "Electronic permittivity ε∞, with the ions held: 4.53 along b, and from 4.50 to 4.64 in the plane of a and c, with a mean of 4.56. Well below the gap and above the vibrations, the mean gives a refractive index of 2.135, and the birefringence is 0.032.", "Born charges in e, as means over directions: La +4.24, Mg +2.41, Ti +5.07, O1 −2.67 (principal values −3.39, −2.55 and −2.06), O2 −2.64 (principal values −3.30, −2.36 and −2.27), O3 −2.66 (principal values −3.46, −2.37 and −2.16).", "Static permittivity, with the ions free and the cell held: 31.9 along b, and from 28.9 to 30.8 in the plane of a and c, with a mean of 30.5. Of the 26.0 that the ions add to the mean, 6.23 comes from the vibration at 160 cm⁻¹ (kinetic energy 50% O, 35% La and 11% Ti), 5.42 from that at 162 cm⁻¹ (56% O and 31% La) and 5.15 from that at 172 cm⁻¹ (51% O, 32% La and 12% Ti). The lowest vibration that adds 0.1 or more is at 100 cm⁻¹ (89% La), and adds 0.27. The polar vibrations' mean frequency, weighted by what each adds and taken over inverse squares, is 188 cm⁻¹.", "Optical vibrations at Γ, without the longitudinal shift, run from 87 to 725 cm⁻¹, and number 57. The lowest one's kinetic energy is 86% La and 14% O, and the highest one's 100% O. With the field that a long polar wave brings, the polar vibrations reach 696 cm⁻¹ at most, so the highest frequency is still the 725 of one that isn't polar."]}, "run_times": {"this_calculation": ["Our DFT code, r²SCANh DFPT Γ-point phonons with their ground state (20 atoms, 18 k-points): 23 min on 16 vCPUs (AMD EPYC).", "Our DFT code, r²SCAN DFPT Γ-point phonons with their ground state, 2 runs (20 atoms): 4.2 min (18 k-points) and 9.6 min (36 k-points) on 16 vCPUs (Intel Xeon).", "Our DFT code, r²SCANh single point (20 atoms, 12 k-points): 32 s on 16 vCPUs (AMD EPYC).", "Our DFT code, r²SCANh DFPT permittivity and Born charges with their ground state (20 atoms, 12 k-points): 4.1 min on 16 vCPUs (AMD EPYC).", "Our DFT code, r²SCAN DFPT permittivity and Born charges with their ground state, 2 runs (20 atoms): 30 s (12 k-points) and 92 s (36 k-points, 144-point k-mesh for the field's response in a reduced basis) on 16 vCPUs (AMD EPYC).", "Together these used 12 vCPU-hours."]}}